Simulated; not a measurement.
{"formula": "Ca", "space_group": "Fm-3m", "property": "sound speeds, the Debye temperature, and rough estimates of the thermal conductivity", "method": {"name": "Christoffel's equation for sound, starting from the crystal as relaxed in rev-vdW-DF2", "program": "VASP 6.6.1", "run_in": "rev-vdW-DF2", "by_quantity": ["Debye temperature, longitudinal speed of sound, transverse speed of sound: rev-vdW-DF2, from the elastic constants"], "in_general": "The elastic constants, from strained cells in the ground state's own method, give the speeds and the Debye temperature. Cahill's model gives the conductivity of a glass, and Slack's formula a rough one for the crystal, with no scattering calculated and the anharmonicity guessed from Poisson's ratio. In our test on 51 measured crystals, with r²SCAN's elastic constants, Slack's was typically off by a factor of 2.6, either way. The ground state's own program gives the stresses. Our own scripts fit the elastic constants to them, and apply the published formulas."}, "values": {"longitudinal_sound_speed_of_a_polycrystal_in_km/s": 4.06, "shear_sound_speed_of_a_polycrystal_in_km/s": 2.12, "Debye_mean_of_the_sound_speeds_in_km/s": 2.33, "highest_sound_speed_in_any_direction_in_km/s": 4.45, "lowest_sound_speed_in_any_direction_in_km/s": 1.52, "acoustic_impedance_of_a_polycrystal_in_MRayl": 6.7, "Debye_temperature_from_the_elastic_constants_in_K": 201, "least_lattice_thermal_conductivity_at_300_K_by_Cahill's_model_in_W/(m_K)": 0.38, "lattice_thermal_conductivity_at_300_K_by_Slack's_formula_in_W/(m_K)": null}, "structure": {"cell": {"a": 5.456}, "sites": [["Ca", "4a", 0, 0, 0]], "relaxed_in": "rev-vdW-DF2", "starting_structure": "a measured one from the Crystallography Open Database"}, "notes_on_the_results": {"notes": ["Sound, from the elastic constants by VASP's rev-vdW-DF2: in a polycrystal 4.06 km/s lengthwise and 2.12 in shear, from a bulk modulus of 17.2 GPa, a shear modulus of 7.4 GPa and a density of 1.64 g/cm³. Its acoustic impedance is 6.7 MRayl.", "The three waves' speeds in km/s are 3.69, 2.64 and 2.64 along a. Over all directions they range from 1.52 to 4.45.", "Debye temperature: 201 K, from a mean speed of 2.33 km/s, which is over the single crystal's directions and weights the slowest waves most.", "Cahill's model gives 0.38 W/(m K) at 300 K for the conductivity that its lattice would have as a glass, which is roughly the least that it could have.", "In rev-vdW-DF2 it is a metal, whose electrons carry and scatter heat, so Slack's estimate is left out."]}, "run_times": {"this_calculation": ["The learned potential PET-OMat, finite-difference Hessian to precondition DFT's relaxation, 2 runs (1 atom): 1 s each on 4 vCPUs (AMD EPYC).", "VASP, rev-vdW-DF2 relaxation in a fixed cell for the elastic constants, 2 runs (1 atom, 21×21×21 k-mesh, 1 step): 65 to 68 s each on 16 vCPUs (AMD EPYC).", "Together these used 36 vCPU-minutes."]}}